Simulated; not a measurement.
{"formula": "MgGeN2", "space_group": "I-42d", "property": "lattice thermal conductivity", "of": {"temperature_K": 600}, "method": {"name": "the phonons' Boltzmann equation with three-phonon, four-phonon and isotope scattering, and wave-like tunnelling between branches, on forces from r²SCAN", "program": "The DFT code, phono3py 4.13 and FourPhonon 1.3, with our own scripts for the force constants", "known_error": "In our test of r²SCAN near 300 K on 44 crystals that are bonded in three dimensions, it lay typically 13% above single crystals' measured values and 50% above polycrystals', and one in ten was off by a factor of 2."}, "notes": ["The crystal is taken as perfectly ordered, and any mixing of its elements on one kind of site, as in a solid solution, would usually lower the conductivity, and greatly if their masses differ widely.", "The conductivity is a mean over directions, for the perfect lattice as it is at 0 K, whether or not that survives to this temperature.", "The force constants were fitted to the forces in 140 randomly displaced supercells, with Born charges found by perturbation theory with r²SCAN.", "The strongest bonds set the cubic forces' share, which says little of a loosely held atom.", "The carriers' medians are weighted by the heat that each mode carries, and that of the free path needn't be the product of the other two. These medians follow whichever modes still carry the heat, so more scattering can raise them.", "Branches are counted from the lowest at each wavevector.", "The phonons' mesh has 1,210 wavevectors, and a listed mode's share of the heat is that of all its equivalent wavevectors together. The modes nearest Γ also stand for the longer waves that the mesh misses, so their shares, and those of the lowest frequencies, depend on the mesh.", "Tunnelling between branches is in the conductivity, and is left out of the shares of the heat and of the medians.", "The grains' walls are taken to scatter every phonon. The values by axis within one grain have the bulk crystal's tunnelling.", "Wavevectors q are in the reciprocal axes of the conventional cell.", "The remaining notes are on the crystal's structure and ground state.", "The gap in r²SCAN is typically 20 to 30% too narrow, by our tests."], "structure": {"cell": {"a": 4.681, "c": 8.559}, "sites": [["Mg", "4a", 0, 0, 0], ["Ge", "4b", 0, 0, 0.5], ["N", "8d", 0.2889, 0.25, 0.125]], "relaxed_in": "r²SCAN", "starting_structure": "a calculated one from the Alexandria database"}, "values": {"conductivity_W_per_m_K": 30, "conductivity_by_axis_W_per_m_K": {"a": 29, "b": 29, "c": 31}, "isotopically_pure_conductivity_W_per_m_K": 31, "conductivity_in_100_nm_grains_W_per_m_K": 16, "conductivity_by_axis_within_one_100_nm_grain_W_per_m_K": {"a": 16, "b": 16, "c": 18}, "frequency_below_which_heat_is_carried_in_100_nm_grains_cm-1": {"50%": 141, "90%": 305}, "percent_of_heat_by_the_lowest_three_branches_in_100_nm_grains": 68, "lattice_thermal_diffusivity_mm2_per_s": 9.4, "isochoric_heat_capacity_MJ_per_m3_K": 3.17, "heat_carriers": {"median_free_path_nm": 62, "median_speed_km_per_s": 4.5, "median_lifetime_ps": 13, "percent_of_heat_capacity_that_carries_half_the_heat": 1.3}, "frequency_below_which_heat_is_carried_cm-1": {"50%": 105, "90%": 257}, "percent_of_heat_by_frequency_cm-1": {"0 to 50": 17, "50 to 100": 31, "100 to 150": 24, "150 to 200": 10, "200 to 250": 7, "250 to 300": 5, "300 to 350": 3, "over 350": 3}, "percent_of_heat_by_branch": {"1": 32, "2": 27, "3": 22, "4": 3, "5": 2, "6": 2, "7 to 24": 12}, "modes_that_carry_the_most_heat": [{"branch": 1, "at": "q = (1/11, 0, 0)", "equivalent_wavevectors": 4, "frequency_cm-1": 28, "speed_km_per_s": 4.5, "lifetime_ps": 280, "percent_of_heat": 4.7}, {"branch": 2, "at": "q = (1/11, 0, 0)", "equivalent_wavevectors": 4, "frequency_cm-1": 37, "speed_km_per_s": 5.5, "lifetime_ps": 140, "percent_of_heat": 3.7}, {"branch": 3, "at": "q = (1/11, 0, 0)", "equivalent_wavevectors": 4, "frequency_cm-1": 50, "speed_km_per_s": 7.6, "lifetime_ps": 71, "percent_of_heat": 3.4}, {"branch": 3, "at": "q = (1/11, 0, 1/5)", "equivalent_wavevectors": 8, "frequency_cm-1": 85, "speed_km_per_s": 8.2, "lifetime_ps": 30, "percent_of_heat": 3.2}, {"branch": 3, "at": "q = (1/11, 1/11, 0)", "equivalent_wavevectors": 4, "frequency_cm-1": 71, "speed_km_per_s": 7.6, "lifetime_ps": 54, "percent_of_heat": 2.2}, {"branch": 1, "at": "q = (2/11, 1/11, 1/5)", "equivalent_wavevectors": 16, "frequency_cm-1": 64, "speed_km_per_s": 5.6, "lifetime_ps": 27, "percent_of_heat": 2.0}, {"branch": 2, "at": "q = (1/11, 0, 1/5)", "equivalent_wavevectors": 8, "frequency_cm-1": 57, "speed_km_per_s": 5.5, "lifetime_ps": 35, "percent_of_heat": 1.8}, {"branch": 2, "at": "q = (2/11, 1/11, 1/5)", "equivalent_wavevectors": 16, "frequency_cm-1": 76, "speed_km_per_s": 4.8, "lifetime_ps": 28, "percent_of_heat": 1.5}], "heat_capacity_weighted_anharmonic_linewidth_percent_of_frequency": 0.9, "cubic_forces_at_classical_thermal_displacements_percent_of_harmonic": 20, "four_phonon_percent_of_heat_carrying_phonons_scattering": 4, "tunnelling_percent_of_conductivity": 1}, "ground_state": {"method": "r²SCAN", "program": "dft", "energy_above_hull_meV_per_atom": 27, "magnetic_order": "none"}, "notes_on_the_results": {"notes": ["The conductivity would be 5% higher without four-phonon scattering, and 1% lower in the relaxation-time approximation.", "Our own correction for the longest sound waves, which phono3py's mesh samples poorly, gives 11% of the conductivity.", "By the fitted force constants, the lowest optical mode at Γ is 259 cm⁻¹, moving the atoms mostly perpendicular to c, with 72% of its kinetic energy on Ge, 18% on Mg and 10% on N; and the lowest mode of the waves that double the cell, at q = (1/2, 0, 1/2), is 131 cm⁻¹, with 75% of its kinetic energy on Ge and 18% on N.", "A separate calculation of its harmonic spectrum, by frozen waves, found no imaginary mode at its own wavevectors.", "The remaining notes are on the crystal's structure and ground state.", "The crystal lies 27 meV per atom above another structure of this formula, one from the Materials Project in space group Pna2_1."]}, "run_times": {"this_property": ["Drawing of randomly displaced supercells: 1 s on 4 vCPUs (AMD EPYC).", "r²SCAN single point, 142 runs: from 5 s (24 atoms, 12 k-points) to 22 s (40 atoms, 12 k-points) on 4 vCPUs (AMD EPYC), summing to 28 min.", "r²SCAN single point, 2 runs (40 atoms, 16 k-points): 9 to 10 s each on 16 vCPUs (AMD EPYC).", "r²SCAN DFPT permittivity and Born charges with their ground state (8 atoms, 5×5×5 k-mesh, further k-points of its own for the field's response): 15 s on 4 vCPUs (AMD EPYC).", "phono3py and FourPhonon, phonon Boltzmann transport with three-phonon scattering and randomly sampled four-phonon processes, after a fit of force constants to given forces (8 atoms, 1,210 three-phonon q-points): 2.7 min on 16 vCPUs (Intel Xeon).", "Together these used 2.7 vCPU-hours."]}}